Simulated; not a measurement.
{"formula": "V3PtC", "space_group": "R-3m", "property": "orbital make-up of the electronic states", "method": {"name": "r²SCAN, with Löwdin's projections of the states", "program": "our DFT code", "known_error": "In our tests on 61 crystals, our DFT code and VASP agreed within 0.05 eV on a centre and 1 point on a share nine times in ten, but another choice of orbitals often changes a share by 10 to 60% of itself, and typically moves a centre by 0.1 eV, or by 0.3 for an early metal's d and 0.7 for a metal's p."}, "notes": ["Our DFT code projects the states on free atoms' orbitals, made orthogonal by Löwdin's method, and our own script averages over energy, so counts and shares are approximate.", "A shell's centre is the mean energy of the middle 80% of its filled states, over all its element's atoms, and its marks are the means around their 10% and 90% points. Its count includes its share of the bonds, so a formally empty shell has one too.", "Energies are from the Fermi level, and states are counted down to −12 eV, or −17 for V 3d and C 2p. A shell may have gaps between its marks, so its centre is a mean and needn't be a level. Weight in a distant band can pull a mark far out, and the centre too.", "Densities of states are of both spins, and are converged to about 5%, except beside narrow peaks and in dips. Those at the Fermi level are averaged over about 0.1 eV, so beside a steep edge they take in its tail.", "The rest of the states lies in shells that aren't named, such as most elements' outer s, or in no orbital, as between the atoms. Most metals' empty p shells aren't projected on, so their neighbours' counts and shares take in part of that weight.", "These states are calculated without spin–orbit coupling, which would split Pt 5d.", "The remaining notes are on the crystal's structure and ground state.", "r²SCAN can give a metal moments that are too large, or that the real one lacks, and can choose the wrong order."], "values": {"filled_shells": {"V 3d": {"electrons_per_atom": 3.8, "centre_eV": -2.28, "lower_mark_eV": -5.5, "upper_mark_eV": -0.5}, "Pt 5d": {"electrons_per_atom": 8.9, "centre_eV": -3.75, "lower_mark_eV": -4.8, "upper_mark_eV": -2.0}, "C 2p": {"electrons_per_atom": 3.4, "centre_eV": -4.49, "lower_mark_eV": -6.3, "upper_mark_eV": -2.4}}, "states_at_the_fermi_level_per_eV_per_atom": 0.35, "mean_states_per_eV_per_atom_in_ranges_from_the_fermi_level": {"−1.5 to 0 eV": 0.95, "−0.3 to 0 eV": 0.39, "0 to 0.3 eV": 0.57, "0 to 1.5 eV": 0.97}, "shares_at_the_fermi_level_percent": {"V 3d": 81, "Pt 5d": 10, "C 2p": 2, "the rest": 8}, "states_at_the_fermi_level_per_eV_per_atom_of_its_element": {"V 3d": 0.47, "Pt 5d": 0.17, "C 2p": 0.031}}, "structure": {"cell": {"a": 5.625, "c": 13.627}, "sites": [["V", "18h", 0.1666, 0.8334, 0.0842], ["Pt", "6c", 0, 0, 0.2515], ["C", "3a", 0, 0, 0], ["C", "3b", 0, 0, 0.5]], "relaxed_in": "r²SCAN", "starting_structure": "a calculated one from the Open Quantum Materials Database"}, "ground_state": {"method": "r²SCAN", "program": "our DFT code", "energy_above_hull_meV_per_atom": 65, "magnetic_order": "antiferromagnetic"}, "notes_on_the_results": {"notes": ["Within 1.5 eV of the Fermi level the density of states, per eV and atom and averaged over about 0.1 eV, is highest (1.38) at −0.75 eV. It stays above half of that from −1.53 to −0.33 eV, which reaches beyond those 1.5 eV. Within 1.5 eV of the Fermi level it is lowest (0.31) at −0.10 eV.", "The remaining notes are on the crystal's structure and ground state.", "The crystal's structure is within 0.1 Å of space group Pm-3m.", "The crystal's relaxation began in space group Imma with 10 atoms in the primitive cell, and didn't keep that symmetry, though it ended within 0.03 Å of some that it had lacked.", "The starting and relaxed structures are both distorted forms of one more symmetric crystal, but about different axes of it. The given structure, and any values by direction, are those of one domain of that distortion. A mixture of domains, or warmth, could average the distortion out."]}, "run_times": {"this_property": ["Our DFT code, r²SCAN single point with density of states (20 atoms, 256 k-points, 1,568-point k-mesh for the density of states, spin-polarised): 3.0 min on 16 vCPUs (AMD EPYC)."]}}